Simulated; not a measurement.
{"material": "Fd-3m HfW₂(110) on P6₃/mmc V₂AlC(0001)", "family": "joints between two conductors", "design": {"substrate": "V2AlC", "film": "HfW2", "fit": 1}, "method": "One abrupt interface between two stoichiometric slabs in vacuum, at 0 K, with the film strained to the substrate. Indices are on the axes of each space group's standard setting. Each crystal was relaxed beforehand in r²SCAN+rVV10 in VASP. The learned potential PET-MAD ranked its faces and endings, and with D3 chose the arrangement, and but for magnetic metals and some other magnets set the film's thinning and inner displacements and each slab's far face, which DFT holds as they are. r²SCAN+rVV10 in our DFT code (PAW, 480 eV, dipole correction) relaxed up to 6 Å on each side of the interface, and the same atoms of each slab alone, for up to three pairs of endings. The values are those of the pair with the highest work of separation less the cost of its two cuts, which is the potential's less what the bare slabs gain in DFT.", "check_against_measurements": {"summary": "The works were compared with published values for 30 pairs. The 6 pairs of solid elements, whose values rest on estimated surface energies, were 0.27 J/m² off (root mean square), but the 24 of a metal on a carbide, nitride or boride, mostly measured as liquid drops and then raised by 28% (the median by which the solid metals' calculated surface energies exceed their liquids' measured surface tensions), were 1.3 J/m² too high on average, and their differences hardly beat predicting none (1.15 against 1.26 J/m²). The work functions of 41 faces, nearly all of elements, were 0.31 eV off, and 0.11 eV too low on average. Works between other compounds, and the distance, are unchecked. About a fifth of the library was added after this comparison: most of its magnets, ordered alloys and semimetals, every crystal of over 24 atoms, and those with Pr, Nd or a noble gas.", "properties": {"work of separation": {"bar": "missed, with an error in a change of 1.18 J/m², against a bar of 0.45 and 1.44 for predicting no change", "least_change_taken_as_resolved": "1.45 J/m²"}, "contact potential": {"bar": "missed, with an error in a change of 0.41 eV, against a bar of 0.30 and 0.82 for predicting no change", "least_change_taken_as_resolved": "0.45 eV"}}}, "warnings": ["Nothing tests how far the two crystals would react in time, or whether this interface could be grown. Other faces, endings or oxygen contents can give very different values."], "substrate": {"formula": "V2AlC", "space_group": "P6_3/mmc", "lattice_lengths_A": [2.88, 2.88, 13.097], "face": "(0001)", "cells_in_the_ending": 1, "outer_planes_before_relaxing": "V, C at 1.1 Å, V at 2.3 Å", "on_the_relaxed_bare_face": "each element's outermost atom lies at a depth of 0.0 Å for V, 1.0 Å for C and 4.4 Å for Al", "bare_work_function_eV": 4.91}, "film": {"formula": "HfW2", "space_group": "Fd-3m", "lattice_lengths_A": [7.558, 7.558, 7.558], "face": "(110)", "cells_in_the_ending": 1, "outer_planes_before_relaxing": "Hf₂W₂, W₂ at 1.3 Å, Hf₂W₂ at 2.7 Å", "on_the_relaxed_bare_face": "each element's outermost atom lies at a depth of 0.0 Å for W and 0.1 Å for Hf", "note": "The lattice lengths are the unstrained crystal's, and the bare levels the strained film's.", "bare_work_function_eV": 4.27}, "fit": "2 cells of HfW₂(110) on 11 of V₂AlC(0001), with [001] along [5-4-10], in 79.0 Å² and 148 atoms; the film is strained by +2.1% and −4.2% in the plane and +0.7% along its normal", "values": {"work_of_separation_J_per_m2": 4.85, "shortest_distance_across_A": 2.58, "contact_potential_eV": -0.64}, "standard_errors": {"work_of_separation_J_per_m2": 0.08, "contact_potential_eV": 0.26, "shortest_distance_across_A": 0.16}, "definitions": {"work_of_separation_J_per_m2": "The energy to part the interface into two relaxed slabs, with the film still strained.", "shortest_distance_across_A": "The shortest distance between an atom of the substrate and one of the film.", "contact_potential_eV": "The film's work function less the substrate's, on the bare faces that join.", "standard_errors": "Rough allowances for tied endings, a field in a slab, charge in r²SCAN's bands or a semimetal's gap on the k-mesh. They aren't statistical, and leave out the method's own error."}, "search": ["the learned potential PET-MAD, with D3's dispersion, relaxed 64 placings of 6 pairs of endings, and has a work of separation of 5.42 J/m² for this one", "V₂AlC ends, before relaxing and in one cell of its face, in V, C at 1.1 Å, V at 2.3 Å", "HfW₂ ends, before relaxing and in one cell of its face, in Hf₂W₂, W₂ at 1.3 Å, Hf₂W₂ at 2.7 Å"], "other_endings": ["in the same DFT with HfW₂ ending in W₂, Hf₂W₂ at 1.3 Å, W₂ at 2.7 Å, which ranks 0.11 J/m² behind: contact potential −1.16 eV and work of separation 4.77 J/m², with a bare work function of 3.74 eV for HfW₂ and W–V nearest across (its joined cell's furthest atom, of W, moved 0.85 Å)", "in the same DFT with HfW₂ ending in W, Hf₂W₂ at 1.3 Å, W₂ at 2.7 Å (the cut goes through a plane of W₂, and leaves it partly filled, with W), which ranks 0.16 J/m² behind: contact potential −0.72 eV and work of separation 4.70 J/m², with a bare work function of 4.18 eV for HfW₂ and W–V nearest across (its joined cell's furthest atom, of W, moved 0.65 Å)", "another pair of endings ties with the first, in this ranking or in the potential's alone, so its values could have come first"], "bonding": "shortest distance across 2.58 Å (W–V, the film's atom first); contacts within 1.17 times their covalent radii and 0.7 Å of both atoms' shortest: W–V 19.0 per nm² at 2.58–3.54 Å, Hf–V 13.9 per nm² at 2.71–3.35 Å", "structure": {"cell_A": [[-1.44, 7.482, 0.0], [-10.079, -2.494, 0.0], [0.0, 0.0, 38.4]], "symbols": "Al V C V Al V C V Al V C V Al V C V Al V C V Al V C V Al V C V Al V C V Al V C V Al V C V Al V C V Al V C V Al V C V Al V C V Al V C V Al V C V Al V C V Al V C V Al V C V Al V C V Al V C V Al V C V W W Hf Hf W W W W Hf Hf W W W W Hf Hf W W W W Hf Hf W W W W Hf Hf W W W W Hf Hf W W W W Hf Hf W W W W Hf Hf W W W W Hf Hf W W W W Hf Hf W W", "substrate_atoms": 88, "positions_from_the_learned_potential_A": [[-8.64, 1.67, 6.65], [-7.2, 0.83, 8.85], [-8.64, 0.0, 9.98], [-8.64, 1.67, 11.11], [-7.2, 0.83, 13.26], [-8.63, 1.69, 15.4], [-8.64, 0.04, 16.47], [-7.18, 0.89, 17.59], [-10.08, 4.16, 6.65], [-8.64, 3.33, 8.85], [-10.08, 2.5, 9.98], [-10.08, 4.16, 11.11], [-8.64, 3.33, 13.26], [-10.06, 4.18, 15.41], [-10.09, 2.51, 16.5], [-8.7, 3.34, 17.64], [-5.76, 1.67, 6.65], [-4.32, 0.83, 8.85], [-5.76, 0.0, 9.98], [-5.76, 1.67, 11.11], [-4.32, 0.83, 13.26], [-5.76, 1.68, 15.43], [-5.77, -0.03, 16.53], [-4.32, 0.76, 17.61], [-7.2, 4.16, 6.65], [-5.76, 3.33, 8.85], [-7.2, 2.5, 9.98], [-7.2, 4.16, 11.11], [-5.76, 3.33, 13.26], [-7.18, 4.19, 15.49], [-7.19, 2.56, 16.57], [-5.68, 3.29, 17.8], [-7.2, -0.83, 6.65], [-7.2, 5.82, 8.85], [-8.64, 4.99, 9.98], [-7.2, -0.83, 11.11], [-7.2, 5.82, 13.26], [-7.18, -0.85, 15.42], [-8.65, 5.01, 16.6], [-7.26, 5.84, 17.85], [-2.88, 1.67, 6.65], [-1.44, 0.83, 8.85], [-2.88, 0.0, 9.98], [-2.88, 1.67, 11.11], [-1.44, 0.83, 13.26], [-2.87, 1.64, 15.42], [-2.87, -0.03, 16.51], [-1.44, 0.78, 17.71], [-4.32, 4.16, 6.65], [-2.88, 3.33, 8.85], [-4.32, 2.5, 9.98], [-4.32, 4.16, 11.11], [-2.88, 3.33, 13.26], [-4.34, 4.13, 15.44], [-4.31, 2.47, 16.55], [-2.82, 3.24, 17.64], [-4.32, -0.83, 6.65], [-4.32, 5.82, 8.85], [-5.76, 4.99, 9.98], [-4.32, -0.83, 11.11], [-4.32, 5.82, 13.26], [-4.34, -0.88, 15.44], [-5.77, 4.98, 16.65], [-4.24, 5.79, 17.6], [-10.08, -0.83, 6.65], [-8.64, -1.66, 8.85], [-10.08, -2.49, 9.98], [-10.08, -0.83, 11.11], [-8.64, -1.66, 13.26], [-10.09, -0.83, 15.4], [-0.0, 0.01, 16.51], [-8.7, -1.56, 17.63], [-1.44, 4.16, 6.65], [-10.08, 0.83, 8.85], [-1.44, 2.5, 9.98], [-1.44, 4.16, 11.11], [-10.08, 0.83, 13.26], [-1.43, 4.14, 15.39], [-1.41, 2.46, 16.52], [-10.07, 0.87, 17.68], [-2.88, 6.65, 6.65], [-1.44, 5.82, 8.85], [-2.88, 4.99, 9.98], [-2.88, 6.65, 11.11], [-1.44, 5.82, 13.26], [-2.88, 6.64, 15.38], [-2.86, 4.95, 16.49], [-1.44, 5.83, 17.6], [-4.83, 3.25, 31.75], [-1.46, -0.23, 31.75], [-5.31, 5.89, 30.54], [-2.43, 4.61, 30.53], [-3.15, 1.51, 30.72], [-5.67, 0.89, 30.67], [-1.54, -0.05, 29.27], [-4.76, 3.08, 29.27], [-2.07, 2.76, 27.93], [-4.24, 0.26, 27.93], [-6.39, 4.63, 27.89], [-3.87, 5.25, 27.88], [-4.77, 3.07, 26.56], [-1.53, -0.05, 26.56], [-5.31, 5.88, 25.21], [-2.43, 4.63, 25.21], [-3.15, 1.51, 25.21], [-5.67, 0.89, 25.21], [-1.53, -0.04, 23.86], [-4.77, 3.07, 23.88], [-2.09, 2.76, 22.52], [-4.23, 0.29, 22.53], [-6.39, 4.63, 22.56], [-3.87, 5.27, 22.53], [-4.78, 3.1, 21.15], [-1.53, -0.05, 21.1], [-5.38, 5.94, 20.03], [-2.46, 4.64, 19.99], [-3.17, 1.6, 19.84], [-5.7, 0.9, 19.88], [-9.87, 2.0, 31.75], [-6.5, -1.47, 31.75], [-10.35, 4.65, 30.54], [-7.47, 3.36, 30.53], [-8.19, 0.26, 30.72], [-0.63, 2.13, 30.67], [-6.58, -1.3, 29.27], [-9.8, 1.83, 29.27], [-7.11, 1.52, 27.93], [-9.28, -0.98, 27.93], [-1.35, 5.88, 27.89], [-8.91, 4.01, 27.88], [-9.81, 1.82, 26.56], [-6.57, -1.29, 26.56], [-10.35, 4.63, 25.21], [-7.47, 3.38, 25.21], [-8.19, 0.26, 25.21], [-0.63, 2.14, 25.21], [-6.58, -1.29, 23.89], [-9.81, 1.81, 23.85], [-7.12, 1.49, 22.52], [-9.26, -0.99, 22.51], [-1.35, 5.87, 22.51], [-8.91, 3.98, 22.54], [-9.81, 1.82, 21.06], [-6.56, -1.32, 21.17], [-10.32, 4.58, 19.98], [-7.41, 3.37, 20.03], [-8.2, 0.14, 19.83], [-0.64, 2.1, 19.82]], "relaxed_positions_A": [[-8.64, 1.67, 6.65], [-7.2, 0.83, 8.85], [-8.64, 0.0, 9.98], [-8.64, 1.67, 11.11], [-7.2, 0.83, 13.26], [-8.64, 1.69, 15.4], [-8.65, 0.03, 16.48], [-7.19, 0.89, 17.59], [-10.08, 4.16, 6.65], [-8.64, 3.33, 8.85], [-10.08, 2.5, 9.98], [-10.08, 4.16, 11.11], [-8.64, 3.33, 13.26], [-10.07, 4.17, 15.42], [-10.09, 2.51, 16.52], [-8.7, 3.34, 17.64], [-5.76, 1.67, 6.65], [-4.32, 0.83, 8.85], [-5.76, 0.0, 9.98], [-5.76, 1.67, 11.11], [-4.32, 0.83, 13.26], [-5.76, 1.67, 15.41], [-5.77, -0.02, 16.52], [-4.31, 0.77, 17.6], [-7.2, 4.16, 6.65], [-5.76, 3.33, 8.85], [-7.2, 2.5, 9.98], [-7.2, 4.16, 11.11], [-5.76, 3.33, 13.26], [-7.18, 4.19, 15.47], [-7.19, 2.55, 16.56], [-5.69, 3.31, 17.77], [-7.2, -0.83, 6.65], [-7.2, 5.82, 8.85], [-8.64, 4.99, 9.98], [-7.2, -0.83, 11.11], [-7.2, 5.82, 13.26], [-7.2, -0.85, 15.41], [-8.65, 5.01, 16.59], [-7.25, 5.85, 17.81], [-2.88, 1.67, 6.65], [-1.44, 0.83, 8.85], [-2.88, 0.0, 9.98], [-2.88, 1.67, 11.11], [-1.44, 0.83, 13.26], [-2.88, 1.64, 15.4], [-2.86, -0.02, 16.5], [-1.43, 0.79, 17.7], [-4.32, 4.16, 6.65], [-2.88, 3.33, 8.85], [-4.32, 2.5, 9.98], [-4.32, 4.16, 11.11], [-2.88, 3.33, 13.26], [-4.35, 4.14, 15.43], [-4.31, 2.47, 16.55], [-2.83, 3.25, 17.63], [-4.32, -0.83, 6.65], [-4.32, 5.82, 8.85], [-5.76, 4.99, 9.98], [-4.32, -0.83, 11.11], [-4.32, 5.82, 13.26], [-4.34, -0.87, 15.42], [-5.76, 4.99, 16.64], [-4.24, 5.82, 17.6], [-10.08, -0.83, 6.65], [-8.64, -1.66, 8.85], [-10.08, -2.49, 9.98], [-10.08, -0.83, 11.11], [-8.64, -1.66, 13.26], [-10.09, -0.83, 15.39], [-0.0, 0.0, 16.52], [-8.69, -1.57, 17.63], [-1.44, 4.16, 6.65], [-10.08, 0.83, 8.85], [-1.44, 2.5, 9.98], [-1.44, 4.16, 11.11], [-10.08, 0.83, 13.26], [-1.44, 4.15, 15.4], [-1.41, 2.46, 16.52], [-10.06, 0.86, 17.67], [-2.88, 6.65, 6.65], [-1.44, 5.82, 8.85], [-2.88, 4.99, 9.98], [-2.88, 6.65, 11.11], [-1.44, 5.82, 13.26], [-2.87, 6.64, 15.39], [-2.86, 4.95, 16.5], [-1.44, 5.82, 17.64], [-4.84, 3.24, 31.8], [-1.46, -0.23, 31.8], [-5.31, 5.89, 30.59], [-2.43, 4.61, 30.58], [-3.15, 1.5, 30.77], [-5.67, 0.88, 30.72], [-1.54, -0.06, 29.32], [-4.76, 3.07, 29.32], [-2.07, 2.76, 27.98], [-4.24, 0.26, 27.98], [-6.39, 4.62, 27.94], [-3.87, 5.25, 27.93], [-4.77, 3.07, 26.61], [-1.53, -0.05, 26.61], [-5.31, 5.87, 25.26], [-2.43, 4.62, 25.26], [-3.15, 1.51, 25.26], [-5.67, 0.88, 25.26], [-1.53, -0.04, 23.89], [-4.77, 3.06, 23.92], [-2.08, 2.75, 22.55], [-4.23, 0.28, 22.57], [-6.39, 4.62, 22.59], [-3.88, 5.27, 22.57], [-4.8, 3.09, 21.19], [-1.53, -0.06, 21.1], [-5.39, 5.91, 20.05], [-2.5, 4.61, 20.02], [-3.18, 1.56, 19.85], [-5.69, 0.9, 19.89], [-9.87, 2.0, 31.8], [-6.5, -1.48, 31.8], [-10.35, 4.64, 30.59], [-7.47, 3.36, 30.58], [-8.19, 0.26, 30.77], [-0.63, 2.13, 30.72], [-6.58, -1.31, 29.32], [-9.8, 1.83, 29.32], [-7.11, 1.51, 27.98], [-9.28, -0.99, 27.98], [-1.35, 5.87, 27.94], [-8.91, 4.0, 27.93], [-9.81, 1.82, 26.61], [-6.57, -1.3, 26.61], [-10.35, 4.63, 25.26], [-7.47, 3.38, 25.26], [-8.19, 0.26, 25.26], [-0.63, 2.13, 25.26], [-6.58, -1.29, 23.92], [-9.82, 1.8, 23.89], [-7.12, 1.49, 22.56], [-9.27, -0.98, 22.55], [-1.36, 5.86, 22.54], [-8.91, 3.98, 22.58], [-9.83, 1.83, 21.09], [-6.55, -1.32, 21.19], [-10.3, 4.6, 20.02], [-7.42, 3.37, 20.05], [-8.19, 0.19, 19.86], [-0.64, 2.1, 19.83]], "largest_force_eV_per_A": 0.029}, "run_times": ["structure search with the learned potential PET-MAD and D3 (148 atoms): 304 s on 16 vCPUs (Intel Xeon).", "r²SCAN+rVV10 relaxation of a slab in our DFT code, 7 runs (60 to 148 atoms): 46 to 457 s each on 16 vCPUs (AMD EPYC, Intel Xeon).", "r²SCAN+rVV10 single point of a slab in our DFT code, 7 runs (60 to 148 atoms): 38 to 572 s each on 16 vCPUs (AMD EPYC, Intel Xeon)."]}